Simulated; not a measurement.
{"formula": "Na6(SO4)2ClF", "space_group": "Fm-3m", "property": "Bader charges", "method": {"name": "r²SCAN, with Bader's analysis of the density", "program": "our DFT code", "known_error": "In our tests on over 100 crystals, our DFT code's and VASP's mean charges of an element differed by 0.01 e in the median, and by about 0.3 e at most, in perchlorates, where our DFT code's match a calculation with all the electrons."}, "notes": ["A Bader charge is not an oxidation state: in a salt it's usually smaller, and in an alloy it also counts how the atoms share the space.", "Our own script averages the atoms' charges, and gives any maximum of the density on a bond between two like atoms of a non-metal or metalloid to those atoms.", "The remaining notes are on the crystal's structure and ground state.", "The gap in r²SCAN is typically 20 to 30% too narrow, by our tests."], "structure": {"cell": {"a": 10.037}, "sites": [["Na", "24e", 0.2782, 0, 0], ["S", "8c", 0.25, 0.25, 0.25], ["Cl", "4a", 0, 0, 0], ["O", "32f", 0.3353, 0.3353, 0.3353], ["F", "4b", 0.5, 0.5, 0.5]], "relaxed_in": "r²SCAN", "starting_structure": "a measured one from the Crystallography Open Database"}, "values": {"mean_charges_e": {"Na": 0.89, "S": 4.08, "Cl": -0.86, "O": -1.47, "F": -0.88}, "mean_basin_volumes_Å3": {"Na": 8.6, "S": 3.6, "Cl": 39.2, "O": 17.7, "F": 13.2}}, "ground_state": {"method": "r²SCAN", "program": "our DFT code", "energy_above_hull_meV_per_atom": 0, "magnetic_order": "none"}, "run_times": {"this_property": ["Our DFT code, r²SCAN single point with Bader charges (18 atoms, 6×6×6 k-mesh): 22 s on 4 vCPUs (AMD EPYC)."]}}